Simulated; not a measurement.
{"formula": "Mn2B", "space_group": "I4/mcm", "property": "relaxed structure and ground state", "method": {"name": "vdW-DF3-opt2", "program": "VASP 6.6.1", "in_general": "The crystal is relaxed with density functional theory in VASP, a plane-wave PAW code, using vdW-DF3-opt2, a nonlocal van der Waals functional, with spin. DFT starts from a learned potential's guess (PET-MAD or PET-OMat) where that lies near the starting structure, and from the starting structure too where the guess goes far. A few collinear magnetic orders are tried wherever a moment survives, and the relaxation keeps the starting symmetry unless such an order lowers it. All this is at 0 K, for perfectly ordered crystals, without zero-point energy, spin–orbit coupling or a Hubbard U. VASP gives the energies, forces and stresses, and our own optimiser moves the atoms and the cell, with the stress corrected for the finite cutoff.", "caveats": ["This functional's exchange is a GGA's, which makes a magnetic insulator's gap far too narrow, or closes it. In our test rev-vdW-DF2 gave NiCl₂ 1.0 eV, where HSE06 gave 4.2."]}, "notes": ["This functional's exchange is a GGA's, which makes a magnetic insulator's gap far too narrow, or closes it. In our test rev-vdW-DF2 gave NiCl₂ 1.0 eV, where HSE06 gave 4.2."], "structure": {"cell": {"a": 5.036, "c": 4.104}, "sites": [["Mn", "8h", 0.1591, 0.6591, 0], ["B", "4a", 0, 0, 0.25]], "relaxed_in": "vdW-DF3-opt2", "starting_structure": "a measured one from the Crystallography Open Database", "before_relaxation": {"space_group": "I4/mcm", "cell": {"a": 5.148, "c": 4.208}, "sites": [["Mn", "8h", 0.163, 0.663, 0], ["B", "4a", 0, 0, 0.25]]}}, "values": {"volume_Å3_per_atom": 8.67, "density_g_per_cm3": 7.7, "formation_energy_eV_per_atom": -0.443, "band_gap_eV": 0.0, "magnetic_order": "antiferromagnetic", "net_spin_moment_μB_per_formula_unit": 0.0, "largest_atomic_spin_moment_μB": 0.82}, "measured": ["Measured at an unlisted temperature: a = 5.148 Å and c = 4.208 Å (Acta Chemica Scandinavica, 1950; COD 1511237). The relaxed volume is 6.7% smaller. In the measured cell, the relaxed fractional coordinates put every atom within 0.03 Å of its measured place."], "notes_on_the_results": {"notes": ["Relaxed Mn₂B: space group I4/mcm, 6 atoms in the primitive cell, 8.67 Å³ per atom, 7.70 g/cm³", "Neighbours: Mn has 4 B at 2.15 Å and 11 Mn at 2.27 to 2.68 Å. B has 2 B at 2.05 Å and 8 Mn at 2.15 Å.", "Formation energy: −0.443 eV per atom, from antiferromagnetic fcc Mn (space group Fm-3m, not its usual form) and α-rhombohedral B (space group R-3m).", "Magnetism: antiferromagnetic, with no net moment. Spins are opposed in all of the Mn–Mn pairs at 2.27 Å and in all at 2.43 Å. The spins form alternating (110) layers, 1.3 to 2.3 Å apart. The moments within atomic spheres, whose radii are about 0.4 of each atom's shortest bond and so grow with it, are Mn ±0.82 and 0.00 μB. DFT often gives a metal weak moments that the real one lacks, so these may not be real.", "This is the lowest state found from 17 collinear starts. On the structure relaxed from parallel spins, rougher runs with fewer k-points give the states these energies in meV per magnetic atom, by the share of Mn–Mn pairs that are opposed: this order (all at 2.26 Å and all at 2.42 Å), −5.3; all at 2.26 Å, all at 2.42 Å and half at 2.59 Å, −4.7; all at 2.26 Å and none at 2.42 Å (0.4 μB on only half of the Mn), −0.7; no moments, 0. With each relaxed and with the full k-points, this state lies 7.0 meV per magnetic atom below the state without moments. The atoms that count as magnetic here are half of the Mn.", "Band gap (vdW-DF3-opt2): none, so it is a metal. The density of states at the Fermi level, averaged over about 0.1 eV, is 0.61 per eV per atom."]}, "run_times": {"this_calculation": ["VASP, vdW-DF3-opt2 single point, 21 runs: from 30 s (6 atoms, 8×8×8 k-mesh, light settings) to 12 min (6 atoms, 360 k-points, spin-polarised, light settings) on 16 vCPUs, summing to 60 min.", "The learned potential PET-OMat, finite-difference Hessian to precondition DFT's relaxation, 7 runs (6 atoms): 6 to 9 s each on 4 vCPUs (AMD EPYC), summing to 51 s.", "VASP, vdW-DF3-opt2 relaxation, 7 runs (6 atoms): from 1.7 min (7×7×7 k-mesh, 4 steps) to 13 min (7×7×7 k-mesh, spin-polarised, 5 steps) on 16 vCPUs, summing to 37 min.", "VASP, vdW-DF3-opt2 single point with band energies (6 atoms, 864 k-points, bands at 367 k-points, spin-polarised): 4.5 min on 16 vCPUs (AMD EPYC).", "Together these used 27 vCPU-hours."]}}